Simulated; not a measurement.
{"formula": "La3MnPt8", "space_group": "R3m", "property": "orbital make-up of the electronic states", "method": {"name": "r²SCAN, with Löwdin's projections of the states", "program": "our DFT code", "known_error": "In our tests on 61 crystals, our DFT code and VASP agreed within 0.05 eV on a centre and 1 point on a share nine times in ten, but another choice of orbitals often changes a share by 10 to 60% of itself, and typically moves a centre by 0.1 eV, or by 0.3 for an early metal's d and 0.7 for a metal's p."}, "notes": ["Our DFT code projects the states on free atoms' orbitals, made orthogonal by Löwdin's method, and our own script averages over energy, so counts and shares are approximate.", "A shell's centre is the mean energy of the middle 80% of its filled states, over all its element's atoms, and its marks are the means around their 10% and 90% points. Its count includes its share of the bonds, so a formally empty shell has one too.", "Energies are from the Fermi level, and states are counted down to −12 eV, or −17 for La 5d. A shell may have gaps between its marks, so its centre is a mean and needn't be a level. Weight in a distant band can pull a mark far out, and the centre too.", "Densities of states are of both spins, and are converged to about 5%, except beside narrow peaks and in dips. Those at the Fermi level are averaged over about 0.1 eV, so beside a steep edge they take in its tail.", "The rest of the states lies in shells that aren't named, such as most elements' outer s, or in no orbital, as between the atoms. Most metals' empty p shells aren't projected on, so their neighbours' counts and shares take in part of that weight.", "The d shell of La is wide enough to take in part of the neighbours' states, so its weight in the filled states and at the Fermi level can be too high.", "The f shell of La is empty in the free atom, so its count is mixed in from other states, and its weight in the filled states and at the Fermi level depends much on the projection.", "These states are calculated without spin–orbit coupling, which would split Pt 5d.", "The remaining notes are on the crystal's structure and ground state.", "r²SCAN can give a metal moments that are too large, or that the real one lacks, and can choose the wrong order."], "caution": "The crystal's structure or ground state is in some doubt; see the notes after the results.", "values": {"filled_shells": {"La 5d": {"electrons_per_atom": 2.2, "centre_eV": -3.35, "lower_mark_eV": -6.0, "upper_mark_eV": -0.5}, "La 4f": {"electrons_per_atom": 0.2, "centre_eV": -2.55, "lower_mark_eV": -5.0, "upper_mark_eV": -0.4}, "Mn 3d": {"electrons_per_atom": 5.3, "centre_eV": -4.01, "lower_mark_eV": -5.1, "upper_mark_eV": -2.5}, "Pt 5d": {"electrons_per_atom": 8.9, "centre_eV": -3.46, "lower_mark_eV": -5.5, "upper_mark_eV": -1.5}}, "states_at_the_fermi_level_per_eV_per_atom": 0.46, "mean_states_per_eV_per_atom_in_ranges_from_the_fermi_level": {"−1.5 to 0 eV": 0.54, "−0.3 to 0 eV": 0.56, "0 to 0.3 eV": 0.34, "0 to 1.5 eV": 0.68}, "shares_at_the_fermi_level_percent": {"Pt 5d": 44, "La 5d": 20, "La 4f": 3, "Mn 3d": 3, "the rest": 29}, "states_at_the_fermi_level_per_eV_per_atom_of_its_element": {"La 5d": 0.36, "La 4f": 0.06, "Mn 3d": 0.18, "Pt 5d": 0.3}}, "structure": {"cell": {"a": 5.48, "c": 26.771}, "sites": [["La", "3a", 0, 0, 0], ["La", "3a", 0, 0, 0.1289], ["La", "3a", 0, 0, 0.5158], ["Mn", "3a", 0, 0, 0.6446], ["Pt", "3a", 0, 0, 0.317], ["Pt", "3a", 0, 0, 0.8177], ["Pt", "9b", 0.1672, 0.8328, 0.4], ["Pt", "9b", 0.1674, 0.8326, 0.9019]], "relaxed_in": "r²SCAN", "starting_structure": "a calculated one from the Alexandria database"}, "ground_state": {"method": "r²SCAN", "program": "our DFT code", "energy_above_hull_meV_per_atom": 68, "magnetic_order": "ferromagnetic", "kind_of_order_is_decided_in_this_method": false}, "notes_on_the_results": {"notes": ["Within 1.5 eV of the Fermi level the density of states, per eV and atom and averaged over about 0.1 eV, is highest (1.39) at +1.40 eV. Within 1.5 eV of the Fermi level it is lowest (0.31) at +0.20 eV.", "The remaining notes are on the crystal's structure and ground state.", "The magnetic order is undecided, since the lowest states are too close to rank with confidence."]}, "run_times": {"this_property": ["Our DFT code, r²SCAN single point with density of states (12 atoms, 8×8×8 k-mesh, 14×14×14 k-mesh for the density of states, spin-polarised): 3.1 min on 16 vCPUs (AMD EPYC)."]}}